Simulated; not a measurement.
{"formula": "NbRh", "space_group": "P2/m", "property": "relaxed structure and formation energy", "method": {"name": "r²SCAN", "program": "dft", "known_error": "On alloys and other crystals with few anions or none in our tests, it missed measured formation enthalpies by 0.05 eV per atom and volumes by 1.5% on average."}, "notes": ["A learned potential took the relaxation's first steps, and DFT finished it. No distortion of lower symmetry was looked for, except any that an order of spins or orbitals brings, so the crystal may be unstable against one.", "The hull is built from a list of measured and predicted phases of these elements, in the same method. Most of those were relaxed by a learned potential and then loosely by DFT, which in a few left the potential's cell as it was.", "In our tests the cohesive energies of 22 transition metals missed by 0.4 eV per atom on average, and a compound carries its elements' errors in proportion.", "The states at the Fermi level are averaged over about 0.1 eV.", "A label such as Nb1 counts that element's sites, in the structure's order.", "The formation energy is relative to bcc Nb and fcc Rh.", "A real form can lie above another if it is made at high pressure or temperature. DFT can also misrank two forms, as r²SCAN puts rutile above anatase, and hcp Co above bcc."], "values": {"formation_energy_eV_per_atom": -0.434, "energy_above_hull_meV_per_atom": 18, "cohesive_energy_eV_per_atom": 6.37, "band_gap_eV": 0.0, "states_at_fermi_level_per_eV_per_atom": 0.97, "unenhanced_sommerfeld_coefficient_mJ_per_K2_per_mol_of_atoms": 2.3, "density_g_per_cm3": 10.37, "volume_Å3_per_atom": 15.67, "magnetic_order": "none", "dimensions_of_bonding": 3, "is_polar": false, "nearest_neighbours_Å": {"Nb–Rh": 2.73}, "neighbours": {"Nb1": "8 Rh (4 at 2.76 and 4 at 2.82 Å) and 4 Nb (2 at 2.84 and 2 at 2.91 Å) [cuboctahedron]", "Nb2": "8 Rh at 2.73 to 2.87 Å and 4 Nb (2 at 2.84, 1 at 2.91 and 1 at 2.96 Å) [anticuboctahedron]", "Rh1": "8 Nb (4 at 2.75 and 4 at 2.82 Å) and 4 Rh (2 at 2.84 and 2 at 2.87 Å) [cuboctahedron]", "Rh2": "8 Nb at 2.73 to 2.87 Å and 4 Rh (2 at 2.84, 1 at 2.87 and 1 at 2.91 Å) [anticuboctahedron]"}, "lowest_mixture_of_other_formulas": [{"formula": "Nb2Rh", "space_group": "P4_2/mnm", "share_of_atoms": 0.6, "formation_energy_eV_per_atom": -0.365, "structure_is_from": "Alexandria"}, {"formula": "NbRh3", "space_group": "P6_3/mmc", "share_of_atoms": 0.4, "formation_energy_eV_per_atom": -0.582, "structure_is_from": "the Materials Project"}], "energy_above_that_mixture_meV_per_atom": 18}, "measured": ["Measured on RhNb (phase not stated): band gap 0 eV (a metal, no gap).", "Measured on NbRh (P4/mmm): volume 15.38 Å³/atom (diffraction)."], "structure": {"cell": {"a": 4.867, "b": 2.838, "c": 7.017, "beta": 104.03}, "sites": [["Nb", "1a", 0, 0, 0], ["Nb", "2m", 0.2554, 0, 0.6654], ["Rh", "1e", 0.5, 0.5, 0], ["Rh", "2n", 0.2557, 0.5, 0.333]], "relaxed_in": "r²SCAN", "before_relaxation": {"source": "a calculated one from the Materials Project", "space_group": "P2/m", "cell": {"a": 4.889, "b": 2.848, "c": 7.051, "beta": 104.05}, "sites": [["Nb", "1a", 0, 0, 0], ["Nb", "2m", 0.2555, 0, 0.6652], ["Rh", "1e", 0.5, 0.5, 0], ["Rh", "2n", 0.2563, 0.5, 0.3325]]}}, "notes_on_the_results": {"notes": ["Another structure of this formula, a measured one (COD 2310202) in space group P4/mmm, lies 18 meV per atom below the crystal. That structure has a formation energy of −0.452 eV per atom and 15.6 Å³ per atom, and is listed with 2 atoms in its primitive cell. On its own mesh of k-points, that structure's gap is zero in r²SCAN.", "The relaxed crystal is itself among the listed phases, one from the Materials Project, and the Materials Project or the COD lists a sample in its space group.", "No lower state came from starting with parallel or opposed spins."]}, "run_times": {"relaxation_and_ground_state": ["r²SCAN single point, 17 runs (6 atoms): from 5 s (336 k-points, light settings) to 39 s (336 k-points, spin-polarised, light settings) on 4 vCPUs (AMD EPYC), summing to 6.8 min.", "r²SCAN single point, 4 runs (12 atoms, 168 k-points, spin-polarised, light settings): 18 to 22 s each on 16 vCPUs, summing to 79 s.", "r²SCAN relaxation (6 atoms, 396 k-points, 9 steps): 31 s on 16 vCPUs (AMD EPYC).", "r²SCAN single point with band energies (6 atoms, 486 k-points, bands at 628 k-points): 13 s on 16 vCPUs (AMD EPYC).", "Together these used 60 vCPU-minutes."]}}